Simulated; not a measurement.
{"formula": "Sr3(PO4)2", "space_group": "R-3m", "property": "point defect", "of": {"defect": "C on O's site", "site": ["O", "6c", 0, 0, 0.3294]}, "method": {"name": "HSE06 supercell at one k-point, with the atoms held where r²SCAN left them after a search in PBEsol, and corrected for its size", "program": "VASP 6.6.1, with our DFT code for the band gap and the permittivities, and pydefect 0.10.1 for the correction", "known_error": "Only two deep acceptors' levels were checked, which were 0.06 and 0.13 eV deeper than measured."}, "notes": ["The remaining notes are on the crystal's structure and ground state.", "The gap in r²SCAN is typically 20 to 30% too narrow, by our tests."], "caution": "Some of these results are doubtful; see the notes after them.", "values": {"host_band_gap_eV": 7.44, "stable_charges": [4, 1, 0, -1, -2], "further_charges_may_be_stable": true, "transition_levels": [{"charges": "+4/+1", "above_valence_band_eV": 2.15, "below_conduction_band_eV": 5.29}, {"charges": "+1/0", "above_valence_band_eV": 3.25, "below_conduction_band_eV": 4.19}, {"charges": "0/-1", "above_valence_band_eV": 4.17, "below_conduction_band_eV": 3.27}, {"charges": "-1/-2", "above_valence_band_eV": 4.69, "below_conduction_band_eV": 2.75}]}, "structure": {"cell": {"a": 5.391, "c": 19.821}, "sites": [["Sr", "3a", 0, 0, 0], ["Sr", "6c", 0, 0, 0.2066], ["P", "6c", 0, 0, 0.4067], ["O", "6c", 0, 0, 0.3294], ["O", "18h", 0.156, 0.844, 0.5668]], "relaxed_in": "r²SCAN", "starting_structure": "a measured one from the Crystallography Open Database"}, "ground_state": {"method": "r²SCAN", "program": "our DFT code", "energy_above_hull_meV_per_atom": 0, "magnetic_order": "none"}, "notes_on_the_results": {"notes": ["Charges from +4 to −2 were calculated, in a supercell of 78 atoms whose images lie 10.6 Å apart. There, at one mean-value k-point, away from Γ, VASP relaxed 25 defect structures with PBEsol, and then, with r²SCAN, the best at each charge that the defect held. A relaxation stops, often at its first step in the second functional, once it is predicted to gain under 4 meV more in the first or 8 meV in the second, and that gain is counted. One that runs out of steps may have up to 50 meV left. The size correction (after Kumagai and Oba) uses a static permittivity of 8.3 to 19.8 by axis. Of two sites it is on the one that is lowest at a charge of −2, by 0.21 eV in PBEsol. Its other charges were started only there, and on another site its levels may differ.", "VASP then ran HSE06 on seven of the defect's structures and on the perfect cell, with the atoms held. Those are the states that were stable in r²SCAN or might become so, and the hybrid hasn't tested any other charge. The valence-band top is the perfect cell's highest level, moved by r²SCAN's step from its k-point to the true top, and the gap of 7.4 eV is HSE06's by our DFT code.", "As the Fermi level rises through the gap, the defect's charge goes from +4 to +1, then 0, then −1, then −2. (+4/+1) lies 2.15 eV above the valence-band top and 5.29 eV below the conduction-band bottom. It takes more than one electron at once (negative U), and there the charge +3 lies 0.35 eV higher and +2 lies 0.02 eV higher. (+1/0) lies 3.25 eV above the valence-band top and 4.19 eV below the conduction-band bottom. (0/−1) lies 4.17 eV above the valence-band top and 3.27 eV below the conduction-band bottom. (−1/−2) lies 4.69 eV above the valence-band top and 2.75 eV below the conduction-band bottom.", "Counting from the valence-band top, the study from r²SCAN's energies, in the same gap, has (+4/+2) at 1.98 eV; (+2/+1) at 2.04 eV; (+1/0) at 3.04 eV; (0/−1) at 4.18 eV; (−1/−2) at 4.77 eV.", "At a charge of −2, it has 1 P at 1.62 Å and 1 Sr at 2.44 Å, where O had 1 P at 1.53 Å and 1 Sr at 2.44 Å. At a charge of −1, with one unpaired electron and 72% of the atoms' spin on one C, it has 1 P at 1.67 Å and 1 Sr at 2.49 Å, where O had 1 P at 1.53 Å and 1 Sr at 2.44 Å. At a charge of 0, with two unpaired electrons and 75% of the atoms' spin on one C, it has 1 P at 1.73 Å and 1 Sr at 2.56 Å, where O had 1 P at 1.53 Å and 1 Sr at 2.44 Å. At a charge of +1, with one unpaired electron and 70% of the atoms' spin on one C, it has 1 O at 1.49 Å and 1 P at 1.77 Å, where O had 1 P at 1.53 Å, and lies 0.8 Å off the site, and one O atom has moved 0.8 Å towards the defect's site. At a charge of +4, it has 2 O at 1.23 to 1.36 Å, where O had 1 P at 1.53 Å (of which 1 P is now 1.79 Å away), and lies 0.9 Å off the site, and one O atom has moved 2.8 Å towards the defect's site.", "At a charge of +4, HSE06 leaves a force of 1.7 eV/Å, net of any in the perfect cell, on an atom, so that state might gain up to some tenths of an eV by relaxing.", "No charge more positive than +4 was calculated, though it may reach one, so a level may be missing. Each charge's spin was chosen at a k-point that splits degenerate levels, and in PBEsol unless another came close there, so a higher one may be the true one. Only the nearest neighbours are listed, so longer bonds may be left out.", "HSE06 often makes so wide a gap too narrow, by a few tenths of an eV or, in the widest, by over 2 eV, so levels may lie further from one edge or both than is given, and one just inside the true gap may be missed."]}, "run_times": {"this_property": ["Our DFT code, r²SCAN single point (13 atoms, 108 k-points): 6 s on 4 vCPUs (AMD EPYC).", "Our DFT code, HSE06 single point with band energies (13 atoms, 36 k-points, bands at 3 k-points): 30 s on 16 vCPUs (AMD EPYC).", "Our DFT code, r²SCAN single point with band energies (13 atoms, 128 k-points, bands at 4 k-points): 10 s on 4 vCPUs (AMD EPYC).", "Our DFT code, r²SCAN DFPT Γ-point phonons, permittivity and Born charges with their ground state (13 atoms, 108 k-points, further k-points of its own for the field's response): 18 s on 16 vCPUs (AMD EPYC).", "pydefect, finite-size charge corrections, 33 runs: 2 to 5 s each on 4 vCPUs (AMD EPYC), summing to 93 s.", "Its runs, timed or not, include those on the perfect crystal, and the semilocal search for the defect's structures."]}}